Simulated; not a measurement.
{"formula": "AsTe", "space_group": "C2", "property": "refractive index and optical absorption", "method": {"name": "r²SCAN+rVV10 by independent particles, moved to HSE06's gap, without excitons, local fields, phonons or spin–orbit coupling", "program": "dft", "known_error": "In our tests on 54 crystals with direct gaps over 1.2 eV, it missed the refractive index measured below the gap by 3% on average, while Abbe numbers were about a quarter too high, and absorption near the edge was often only half the measured."}, "notes": ["Local fields would lower the index and the absorption most for light polarised perpendicular to its layers. In our tests on four layered semiconductors, that index less the one within the layers was 0.2 to 0.6 too high, so a large birefringence may be half the real one, and a small one many times too small or of the wrong sign. If p, d or f levels of Te form a band edge, spin–orbit coupling mixes them, which can brighten a weak or forbidden transition, though not one that parity forbids, and can shrink the spread between polarisations.", "The onsets share the error of HSE06's gap. In our tests on 150 semiconductors to which it gave 1 to 4 eV, HSE06 missed the measured gap by 0.3 eV on average, and was up to about 1 eV too narrow in ionic ones.", "Coordinates of k are in the reciprocal axes of the conventional cell.", "The remaining notes are on the crystal's structure and ground state.", "Without spin–orbit coupling, a narrow gap in r²SCAN+rVV10 of a compound of Sb, Te, Hg or Tl can be too wide as well as too narrow."], "caution": "Some of these results are doubtful; see the notes after them.", "structure": {"cell": {"a": 7.685, "b": 5.753, "c": 5.791, "beta": 90.57}, "sites": [["As", "4c", 0.1308, 0, 0.3764], ["Te", "4c", 0.1741, 0.4404, 0.2533]], "relaxed_in": "r²SCAN+rVV10", "starting_structure": "a calculated one from the Alexandria database"}, "values": {"refractive_index_at_long_wavelengths": 3.65, "electronic_permittivity": 13.7, "refractive_index_at_589_nm": 4.77, "refractive_index_at_589_nm_by_polarisation": {"at 41° from c": 3.42, "at 41° from a": 4.87, "along b": 6.0}, "birefringence_at_long_wavelengths": 1.386, "birefringence_at_589_nm": 2.583, "abbe_number": null, "onset_of_direct_absorption_at_1_per_μm_eV": 1.42, "onset_above_band_gap_eV": 0.32, "onset_of_direct_absorption_at_10_per_μm_eV": 1.61, "direct_absorption_at_589_nm_per_μm": 33, "efficiency_of_an_ideal_solar_cell_0.5_μm_thick_by_direct_absorption_percent": 23.6}, "ground_state": {"method": "r²SCAN+rVV10", "program": "dft", "energy_above_hull_meV_per_atom": 98, "magnetic_order": "none"}, "notes_on_the_results": {"notes": ["Every transition is moved up by 0.43 eV, which makes the least direct gap 1.41 eV, as in HSE06. The band gap in HSE06 is 1.11 eV, and without phonons nothing is absorbed between the two.", "The transition across r²SCAN+rVV10's least direct gap, at a point near k = (0.27, 0.02, 0.31), is weak: its Kane energy 2|p|²/m is 0.88 eV, as a mean over polarisations. The first transition at that point whose mean Kane energy is 1 eV or more lies 1.29 eV higher.", "Some polarisation reaches 1 per μm at 1.41 eV, and at 1.56 eV all of them do, a spread of 0.15 eV. The first polarisation lies at 21° from a and the last at 23° from c, 89° apart.", "Up to 8 eV, the mean ε₂, smoothed by 0.1 eV, has peaks of 19 at 2.3 eV and 13 at 3.8 eV.", "Light of 589 nm lies above the direct gap, so the index there is the real part of a complex one, which we haven't tested and which can change fast with the wavelength. The mean index doesn't rise from 656 nm to 486, where it is 4.64 and 3.65, so it has no Abbe number.", "The mean indices, the absorption, its onsets and the efficiency are from n and k averaged over the three principal polarisations, whose permittivities are the eigenvalues of the complex tensor. The electronic permittivity is the mean of those eigenvalues in the static limit, and so needn't be the mean index squared. At 589 nm the three polarisations have indices of 3.49, 4.82 and 6.00, and coefficients 4πk/λ of 12, 18 and 70 per μm. The principal polarisations aren't all linear here, so their indices differ from those of linear ones, which give the birefringence. The onsets that are given for single polarisations are for linear ones, which needn't be these. Where the polarisations differ much, a real film or powder can be far from their mean, depending on its grains' size and orientation.", "Sunlight (AM1.5G) offers 44.1 mA/cm² above the band gap of 1.11 eV, of which a film 500 nm thick on a mirror, with no reflection at its front, absorbs 31.9 by direct transitions. With only the radiative loss of a perfect absorber with that gap, a film's efficiency would be 23.6%.", "Spin–orbit coupling, which is left out, narrows the least direct gap by 0.15 eV, and may move the onsets by as much.", "The remaining notes are on the crystal's structure and ground state.", "The crystal's relaxation began in space group P1 with 4 atoms in the primitive cell, and ended within 0.03 Å of the higher symmetry of space group C2.", "Another structure of this formula, one built by analogy with a form of SbTe, in space group P-3m1, lies 61 meV per atom below the crystal."]}, "run_times": {"this_property": ["HSE06 single point with band energies (4 atoms, 160 k-points, bands at 15 k-points): 28 s on 16 vCPUs (AMD EPYC).", "HSE06 single point with band energies (4 atoms, 32 k-points, bands at 5 k-points): 15 s on 16 vCPUs (Intel Xeon).", "r²SCAN+rVV10 single point with independent-particle optics (4 atoms, 252 k-points, 126-point k-mesh for the optics, 54 bands, k·p interpolation between the k-points): 45 s on 4 vCPUs (AMD EPYC).", "r²SCAN+rVV10 single point with independent-particle optics (4 atoms, 252 k-points, 1 k-point for the optics, 8 empty bands): 36 s on 4 vCPUs (AMD EPYC).", "Together these used 17 vCPU-minutes.", "Of these, the runs added for an absorption spectrum (methods run: r²SCAN+rVV10) used 5.4 vCPU-minutes.", "A calculation may also rest on runs that weren't added for it."]}}